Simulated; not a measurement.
{"formula": "PbZrO3", "space_group": "Pm-3m", "property": "barrier to an ion's migration", "of": {"ion": "O", "charge": -2, "mechanism": "interstitial", "path": "the easiest"}, "method": {"name": "a search for hops in the learned potential PET-MAD, which gave no path to be calculated in r²SCAN", "program": "UPET 0.3.1 and ASE 3.30", "known_error": "For insulators' own interstitials we have compared only four barriers with measurements, and plain r²SCAN was 0.2 to 0.4 eV too low for F in three fluorites, and 0.06 for Ag in AgBr."}, "notes": ["Within one search, any second potential only recalculates the energies, with no atom moved, and its figures aren't given here.", "The values leave out spin–orbit coupling.", "The remaining notes are on the crystal's structure and ground state.", "The gap in r²SCAN is typically 20 to 30% too narrow, by our tests.", "With spin–orbit coupling a gap in r²SCAN is usually too narrow, so it needn't be nearer the real one than the gap without."], "caution": "The crystal's structure or ground state is in some doubt; see the notes after the results.", "structure": {"cell": {"a": 4.16}, "sites": [["Pb", "1a", 0, 0, 0], ["Zr", "1b", 0.5, 0.5, 0.5], ["O", "3c", 0, 0.5, 0.5]], "relaxed_in": "r²SCAN", "starting_structure": "a calculated one from the Materials Project"}, "values": {"barrier_eV": null}, "ground_state": {"method": "r²SCAN", "program": "dft", "energy_above_hull_meV_per_atom": 92, "magnetic_order": "none"}, "notes_on_the_results": {"notes": ["No barrier is given, since the perfect crystal is unstable in the learned potential PET-MAD: relaxed from small random shifts, its atoms end up to 0.4 Å from their sites, and its energy falls by 63 meV per atom, which is too far for the search to follow hops between those sites. That rests on structures that the potential relaxed and DFT didn't.", "The remaining notes are on the crystal's structure and ground state.", "Another structure of this formula, a measured one (COD 2003071) in space group Pbam, lies 58 meV per atom below the crystal."]}, "run_times": {"this_property": ["The learned potential PET-MAD, relaxations and nudged elastic bands for an interstitial's hops, unfinished (81 atoms): 50 s on 16 vCPUs (AMD EPYC)."]}}